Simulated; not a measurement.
{"formula": "Y2BiSe", "space_group": "R-3m", "property": "electric field gradients and quadrupole couplings", "method": {"name": "r²SCAN+rVV10", "program": "dft", "known_error": "In our tests on 74 crystals, 83 quadrupole couplings of various elements lay typically 10% from the measured ones, and within 25% four times in five, though small ones can be far off."}, "notes": ["The gradients are for atoms at rest. Vzz is the tensor's principal value of largest size. A coupling is the size of eQVzz/h, for the isotope's tabulated quadrupole moment Q (Stone, IAEA, INDC(NDS)-0833, 2021, and for Bi arXiv:2503.19488). The gradients are calculated with harder PAW data than usual, which can change the gradients at elements other than Bi by about a tenth.", "Spin–orbit coupling is left out, which can move the gradients at and beside Bi. In our tests it moved some heavy elements' by next to nothing, and Bi's in Bi₂Se₃ by over half."], "caution": "Some of these results are doubtful; see the notes after them.", "values": {"sites": {"Y": {"Vzz_1e21_V_per_m2": 0.29, "asymmetry": 0.0}, "Bi": {"Vzz_1e21_V_per_m2": 4.56, "asymmetry": 0.0, "Vzz_axis": "along c", "isotope": "209Bi", "quadrupole_coupling_size_MHz": 46.6, "highest_NQR_line_MHz": 7.76}, "Se": {"Vzz_1e21_V_per_m2": -3.76, "asymmetry": 0.0}}}, "structure": {"cell": {"a": 4.253, "c": 20.88}, "sites": [["Y", "6c", 0, 0, 0.2437], ["Bi", "3a", 0, 0, 0], ["Se", "3b", 0, 0, 0.5]], "relaxed_in": "r²SCAN+rVV10", "starting_structure": "a calculated one from the Alexandria database"}, "ground_state": {"method": "r²SCAN+rVV10", "program": "dft", "energy_above_hull_meV_per_atom": 25, "magnetic_order": "none"}, "notes_on_the_results": {"notes": ["By Löwdin's projections, Bi's p orbital along the axis of Vzz holds 1.33 electrons, and the two across it 1.31 each on average. These counts move charge from anions to cations, so they compare only between sites with like neighbours, and to about 0.03 electron. In our tests an imbalance of under 0.2 electron followed the gradient poorly.", "At Y and Se, a coarser mesh of k-points may change the gradient by up to a quarter, or by 0.04 × 10²¹ V/m² where it is small."]}, "run_times": {"this_property": ["r²SCAN+rVV10 single point with electric field gradients, 2 runs (4 atoms, 800 eV cutoff): 22 s (4,000 k-points) and 38 s (8,788 k-points) on 16 vCPUs (AMD EPYC).", "r²SCAN+rVV10 single point (4 atoms, 2,048 k-points): 22 s on 4 vCPUs (AMD EPYC).", "Together these used 17 vCPU-minutes."]}}